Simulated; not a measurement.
{"formula": "HfV2", "space_group": "I4_122", "property": "altermagnetism and spin splitting", "method": {"name": "r²SCAN", "program": "dft", "known_error": "Its classing of a given order agreed with a second analysis for all 137 antiferromagnets in our tests, so it is as sure as the calculated order and structure."}, "notes": ["The values leave out spin–orbit coupling.", "The remaining notes are on the crystal's structure and ground state.", "A real form can lie above another if it is made at high pressure or temperature. DFT can also misrank two forms, as r²SCAN puts rutile above anatase, and hcp Co above bcc.", "r²SCAN can give a metal moments that are too large, or that the real one lacks, and can choose the wrong order."], "caution": "Some of these results are doubtful; see the notes after them.", "structure": {"cell": {"a": 5.403, "c": 6.892}, "sites": [["Hf", "4a", 0, 0, 0], ["V", "8f", 0.5083, 0.25, 0.125]], "relaxed_in": "r²SCAN", "starting_structure": "a measured one from the Crystallography Open Database"}, "values": {"is_altermagnet": false, "largest_spin_moment_within_a_sphere_μB": 1.07, "best_other_order_less_best_altermagnet_meV_per_magnetic_atom": -1.3}, "ground_state": {"method": "r²SCAN", "program": "dft", "energy_above_hull_meV_per_atom": 29, "magnetic_order": "antiferromagnetic"}, "notes_on_the_results": {"notes": ["In the calculated order, spins are parallel out to 2.53 Å, and opposed in all of the V–V pairs at 2.62 Å and in all at 2.70 Å. The real crystal's pattern can be another.", "It isn't an altermagnet, since a translation takes one spin's atoms to the other's, which makes the two spins' bands the same at every k-point. Of the orders that were searched, the best altermagnet lies within 4 meV per V of it, which is too close to rank. That compares the best order of each sort on the structure and k-points of the search's rougher runs, and so leaves out what each gains by relaxing.", "The remaining notes are on the crystal's structure and ground state.", "The crystal's structure is within 0.1 Å of space group I4_1/amd.", "The crystal's relaxation began in space group Fd-3m with 6 atoms in the primitive cell, and didn't keep that symmetry.", "Another structure of this formula, one built by analogy with a form of ZrV₂, in space group P6_3/mmc, lies 8 meV per atom below the crystal.", "Against the structure on which the magnetic orders were first compared, the lowest one's relaxation strains the crystal by up to 6.9% and shifts atoms by up to 0.04 Å."]}}